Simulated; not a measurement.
{"formula": "PdSe2", "space_group": "Pbca", "property": "relaxed structure and ground state", "method": {"name": "r²SCAN0", "program": "dft", "in_general": "The crystal is relaxed with density functional theory in a plane-wave PAW code, using r²SCAN0, a hybrid of r²SCAN with a quarter of exact exchange, with spin. DFT starts from a learned potential's guess (PET-MAD or PET-OMat) where that lies near the starting structure, and from the starting structure too where the guess goes far. A few collinear magnetic orders are tried wherever a moment survives, and the relaxation keeps the starting symmetry unless such an order lowers it. All this is at 0 K, for perfectly ordered crystals, without zero-point energy, spin–orbit coupling, a Hubbard U or long-range dispersion forces. Here r²SCAN relaxes each crystal first and searches its magnetic orders. r²SCAN0 then relaxes it again on a coarser k-mesh, and its energy is corrected to the usual mesh by the change that r²SCAN shows between the two. In HSE06, where we tested it, that leaves an error of about 2 meV per atom in an insulator, and up to 20 in a metal. Where both functionals give a crystal no moments and a gap of over 0.15 eV, and r²SCAN shows that the coarser mesh displaces its structure, that is corrected in the same way.", "caveats": ["Here k is in the reciprocal axes of the conventional cell. r²SCAN0 is meant for wide gaps. In our tests, those that it put under 5 eV were 0.8 eV too wide on average."]}, "structure": {"cell": {"a": 5.698, "b": 5.844, "c": 8.429}, "sites": [["Pd", "4a", 0, 0, 0], ["Se", "8c", 0.11, 0.1179, 0.4143]], "relaxed_in": "r²SCAN0", "starting_structure": "a measured one from the Crystallography Open Database", "before_relaxation": {"space_group": "Pbca", "cell": {"a": 5.72, "b": 5.8, "c": 7.67}, "sites": [["Pd", "4a", 0, 0, 0], ["Se", "8c", 0.11, 0.12, 0.41]]}}, "values": {"volume_Å3_per_atom": 23.39, "density_g_per_cm3": 6.26, "formation_energy_eV_per_atom": -0.448, "band_gap_eV": 2.08, "least_direct_gap_eV": 2.57, "magnetic_order": "none"}, "measured": ["Measured at an unlisted temperature: a = 5.720 Å, b = 5.800 Å and c = 7.670 Å (Naturwissenschaften 44, 229, 1957; COD 1539273). The relaxed volume is 10.3% larger. In the measured cell, the relaxed fractional coordinates put every atom within 0.04 Å of its measured place."], "notes_on_the_results": {"notes": ["Relaxed PdSe₂: space group Pbca, 12 atoms in the primitive cell, 23.39 Å³ per atom, 6.26 g/cm³", "Neighbours: Pd has 4 Se (2 at 2.43 and 2 at 2.44 Å) [PdSe₄ square, angles 86 to 94°]. Se has 1 Se at 2.36 Å and 2 Pd at 2.43 and 2.44 Å.", "The strongest bonds, judged by their lengths, form layers, and the shortest contact between those is Pd–Se at 3.61 Å.", "Formation energy: −0.448 eV per atom, from fcc Pd (space group Fm-3m, ferromagnetic in the lowest state that our search found in r²SCAN0, unlike the real metal) and trigonal Se (space group P3_121).", "Magnetism: no moments. No lower state with moments came from a search in r²SCAN, or from a start with high spins in r²SCAN0.", "r²SCAN had relaxed the crystal to 23.09 Å³ per atom.", "Band gap (r²SCAN0): 2.08 eV, indirect, from a point near k = (0.25, 0, 0) to a point near k = (0.34, 0.44, 0). The least direct gap is 2.57 eV, at a point near k = (0.29, 0, 0). On this structure r²SCAN's gap is 0.62 eV, from Γ to a point near k = (0.34, 0.44, 0), and its least direct gap is 1.11 eV. Here k is in the reciprocal axes of the conventional cell. r²SCAN0 is meant for wide gaps. In our tests, those that it put under 5 eV were 0.8 eV too wide on average."]}, "run_times": {"this_calculation": ["r²SCAN single point, 4 runs (12 atoms): from 7 s (36 k-points) to 42 s (192 k-points) on 4 vCPUs, summing to 96 s.", "r²SCAN relaxation, 2 runs (12 atoms): 23 s (150 k-points, 2 steps) and 50 s (72 k-points, 9 steps) on 16 vCPUs (Intel Xeon).", "r²SCAN0 single point, 5 runs (12 atoms): from 54 s (36 k-points) to 4.6 min (36 k-points, spin-polarised) on 16 vCPUs (AMD EPYC), summing to 10 min.", "PBEsol+U single point (12 atoms, 8 k-points, spin-polarised): 7 s on 4 vCPUs (AMD EPYC).", "r²SCAN0 relaxation (12 atoms, 36 k-points, 6 steps): 6.0 min on 16 vCPUs (AMD EPYC).", "r²SCAN single point with band energies (12 atoms, 90 k-points, bands at 108 k-points): 11 s on 16 vCPUs (AMD EPYC).", "r²SCAN single point with band energies, 2 runs (12 atoms, 90 k-points): 14 s (bands at 10 k-points) and 16 s (bands at 21 k-points) on 4 vCPUs (AMD EPYC).", "r²SCAN0 single point with band energies (12 atoms, 64 k-points, bands at 4 k-points): 2.6 min on 16 vCPUs (AMD EPYC).", "Together these used 5.5 vCPU-hours."]}}